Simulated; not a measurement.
{"formula": "Pd2Au3Al2", "space_group": "C2/m", "property": "electric field gradients and quadrupole couplings", "method": {"name": "r²SCAN", "program": "our DFT code", "known_error": "These runs use's own PAW data, which differ from the ground state's."}, "notes": ["The gradients are for atoms at rest. Vzz is the tensor's principal value of largest size. A coupling is the size of eQVzz/h, for the isotope's tabulated quadrupole moment Q (Stone, IAEA, INDC(NDS)-0833, 2021). A site's number counts its element's sites in the structure's order.", "Spin–orbit coupling is left out, which can move the gradients at and beside Au. In our tests it moved some heavy elements' by next to nothing, and Bi's in Bi₂Se₃ by over half."], "caution": "Some of these results are doubtful; see the notes after them.", "structure": {"cell": {"a": 8.562, "b": 4.047, "c": 6.533, "beta": 102.38}, "sites": [["Pd", "4i", 0.4029, 0, 0.2381], ["Au", "2a", 0, 0, 0], ["Au", "4i", 0.1382, 0, 0.4334], ["Al", "4i", 0.2933, 0, 0.8326]], "relaxed_in": "r²SCAN", "starting_structure": "a calculated one from the Alexandria database"}, "values": {"sites": {"Pd": {"Vzz_1e21_V_per_m2": 4.93, "asymmetry": 0.35, "isotope": "105Pd", "quadrupole_coupling_size_MHz": 78.7, "highest_NQR_line_MHz": 23.1}, "Au1": {"Vzz_1e21_V_per_m2": 19.9, "asymmetry": 0.34, "Vzz_axis": "at 50° to its shortest bond (to Al)", "isotope": "197Au", "quadrupole_coupling_size_MHz": 264, "highest_NQR_line_MHz": 134}, "Au2": {"Vzz_1e21_V_per_m2": -7.81, "asymmetry": 0.17, "Vzz_axis": "along its bonds to Au and Pd", "isotope": "197Au", "quadrupole_coupling_size_MHz": 103, "highest_NQR_line_MHz": 51.9}, "Al": {"Vzz_1e21_V_per_m2": 1.08, "asymmetry": 0.72, "isotope": "27Al", "quadrupole_coupling_size_MHz": 3.82, "highest_NQR_line_MHz": 1.06}}}, "ground_state": {"method": "r²SCAN", "program": "our DFT code", "energy_above_hull_meV_per_atom": 50, "magnetic_order": "none"}, "notes_on_the_results": {"notes": ["By Löwdin's projections in our DFT code, Au1's d orbitals hold 9.63 electrons, and dxy + dx²−y² − (dxz + dyz)/2 − dz² is +0.01, with z along the axis of Vzz; Au2's d orbitals hold 9.68 electrons, and dxy + dx²−y² − (dxz + dyz)/2 − dz² is −0.02, with z along the axis of Vzz. These counts move charge from anions to cations, so they compare only between sites with like neighbours, and to about 0.03 electron. A positive imbalance makes Vzz more positive, but uneven p orbitals, which aren't counted, often outweigh it.", "The gradient at Pd is what is left of large parts that cancel. In our repeats of gradients over 0.3 × 10²¹ V/m² that passed our other checks, our DFT code's and VASP's sizes differed by over a quarter at 3 of 36 sites of Pd.", "The gradient at Au1 and Au2 is less sure than the known error says. Those of linear gold(I) were 11 to 38% too small, and those of square-planar gold(III) up to 1.9 mm/s off, most of all where the measured one is near zero.", "At Pd and Al, a coarser mesh of k-points may change the gradient by up to a quarter, or by 0.04 × 10²¹ V/m² where it is small."]}, "run_times": {"this_property": ["Our DFT code, r²SCAN single point with electric field gradients (7 atoms, 3,750 k-points): 59 s on 16 vCPUs (Intel Xeon).", "Our DFT code, r²SCAN single point with electric field gradients on a coarser k-mesh as a check (7 atoms, 1,728 k-points): 63 s on 4 vCPUs (Intel Xeon).", "Our DFT code, r²SCAN single point (7 atoms, 810 k-points): 10 s on 16 vCPUs (AMD EPYC).", "Together these used 23 vCPU-minutes."]}}